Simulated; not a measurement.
{"formula": "Ba2AlNbO6", "space_group": "Fm-3m", "property": "point defect", "of": {"defect": "O vacancy"}, "method": {"name": "DD-RSH-CAM supercell at one k-point, with the atoms held where r²SCAN left them after a search in PBEsol, and corrected for its size", "program": "VASP 6.6.1, with our DFT code for the band gap and the permittivities, and pydefect 0.10.1 for the correction", "known_error": "Seven anion vacancies' levels were 0.2 eV from measured ones on average."}, "notes": ["Charges from +2 to −2 were calculated, in a supercell of 60 atoms whose images lie 9.8 Å apart. There, at one mean-value k-point, away from Γ, VASP relaxed twelve defect structures with PBEsol, and then, with r²SCAN, the best at each charge that the defect held. A relaxation stops, often at its first step in the second functional, once it is predicted to gain under 4 meV more in the first or 8 meV in the second, and that gain is counted. One that runs out of steps may have up to 50 meV left. The size correction (after Kumagai and Oba) uses a static permittivity of 28.", "VASP then ran DD-RSH-CAM on four of the defect's structures and on the perfect cell, with the atoms held. Those are the states that were stable in r²SCAN or might become so, and the hybrid hasn't tested any other charge. The valence-band top is the perfect cell's highest level, moved by r²SCAN's step from its k-point to the true top, and the gap of 5.6 eV is DD-RSH-CAM's by our DFT code. DD-RSH-CAM's share of exact exchange falls from 100% at short range to 22% at long range, which is the inverse of the crystal's electronic permittivity, and is half way between at 0.3 Å. Where a band edge is made of d levels whose shell isn't full, DD-RSH-CAM's gap can be far too wide: by 1 to 3 eV in the monoxides from MnO to NiO (Liu et al., 2020, J. Phys.: Condens. Matter 32, 015502). In our tests it is 0.7 eV too wide in TiO₂, whose shell is empty, and in LiCoO₂, whose cobalt has no moment, it is 6.5 eV where HSE06 gives 4.2.", "Each charge's spin was chosen at a k-point that splits degenerate levels, and in PBEsol unless another came close there, so a higher one may be the true one.", "The remaining notes are on the crystal's structure and ground state.", "In a wide-gap oxide of Ti, V, Nb, Ta, Mo or W, the gap in r²SCAN is typically 0 to 15% below the measured edge of absorption, by our tests."], "caution": "Some of these results are doubtful; see the notes after them.", "values": {"host_band_gap_eV": 5.56, "stable_charges": [2, 1, 0, -1], "transition_levels": [{"charges": "+2/+1", "above_valence_band_eV": 3.94, "below_conduction_band_eV": 1.62}, {"charges": "+1/0", "above_valence_band_eV": 4.26, "below_conduction_band_eV": 1.3}, {"charges": "0/-1", "above_valence_band_eV": 5.05, "below_conduction_band_eV": 0.51}]}, "structure": {"cell": {"a": 7.976}, "sites": [["Ba", "8c", 0.25, 0.25, 0.25], ["Al", "4a", 0, 0, 0], ["Nb", "4b", 0.5, 0.5, 0.5], ["O", "24e", 0.2476, 0, 0]], "relaxed_in": "r²SCAN", "starting_structure": "a calculated one from the Alexandria database"}, "ground_state": {"method": "r²SCAN", "program": "our DFT code", "energy_above_hull_meV_per_atom": 10, "magnetic_order": "none"}, "notes_on_the_results": {"notes": ["As the Fermi level rises through the gap, the defect's charge goes from +2 to +1, then 0, then −1. (+2/+1) lies 3.94 eV above the valence-band top and 1.62 eV below the conduction-band bottom. (+1/0) lies 4.26 eV above the valence-band top and 1.30 eV below the conduction-band bottom. (0/−1) lies 5.05 eV above the valence-band top and 0.51 eV below the conduction-band bottom.", "Counting from the valence-band top, the study from r²SCAN's energies, in HSE06's gap of 4.5 eV, has (+2/+1) at 3.22 eV; (+1/0) at 3.89 eV; (0/−1) at 4.23 eV. That puts (+2/+1) 1.26 eV, (+1/0) 0.60 eV and (0/−1) 0.25 eV below HSE06's conduction-band bottom.", "At a charge of +2, its nearest Al (at first 1.97 Å away) moves about 0.25 Å outwards, and its nearest Nb (at first 2.01 Å away) moves about 0.25 Å outwards. At a charge of +1, with one unpaired electron and 50% of the atoms' spin on one Nb, its nearest Al (at first 1.97 Å away) moves about 0.2 Å outwards, and its nearest Nb (at first 2.01 Å away) moves about 0.15 Å outwards. At a charge of 0, with two unpaired electrons and 73% of the atoms' spin on one Nb, its nearest Al (at first 1.97 Å away) moves about 0.2 Å outwards, and its nearest Nb (at first 2.01 Å away) moves about 0.05 Å outwards. At a charge of −1, with one unpaired electron and 74% of the atoms' spin on one Nb, its nearest Al (at first 1.97 Å away) moves about 0.1 Å outwards, and its nearest Nb (at first 2.01 Å away) moves by under 0.05 Å on average.", "In the study in r²SCAN, the last electron at a charge of −1 is bound hardly more deeply, if at all, than one that traps itself in the perfect crystal, which gains 0.45 eV with its self-interaction avoided. So it may belong or pass to the host, and that charge may not be stable."]}, "run_times": {"this_property": ["Our DFT code, r²SCAN DFPT permittivity and Born charges with their ground state (10 atoms, 4×4×4 k-mesh, further k-points of its own for the field's response): 14 s on 4 vCPUs (AMD EPYC).", "Our DFT code, RPA@r²SCAN dielectric matrix at one q-point with its ground state (10 atoms, 4 k-points, 1,139 empty bands, 150 eV screening cutoff): 5 s on 16 vCPUs (AMD EPYC).", "Our DFT code, DD-RSH-CAM single point (10 atoms, 4×4×4 k-mesh): 16 s on 16 vCPUs (Intel Xeon).", "Our DFT code, r²SCAN single point (10 atoms, 4×4×4 k-mesh): 4 s on 4 vCPUs (AMD EPYC).", "Our DFT code, HSE06 single point (10 atoms, 4×4×4 k-mesh): 10 s on 16 vCPUs (AMD EPYC).", "Our DFT code, r²SCAN single point with band energies (10 atoms, 5×5×5 k-mesh, bands at 4 k-points): 6 s on 4 vCPUs (AMD EPYC).", "Our DFT code, r²SCAN DFPT Γ-point phonons, permittivity and Born charges with their ground state (10 atoms, 4×4×4 k-mesh, further k-points of its own for the field's response): 22 s on 4 vCPUs (AMD EPYC).", "pydefect, finite-size charge corrections, 14 runs: 1 to 3 s each on 4 vCPUs, summing to 30 s.", "Its runs, timed or not, include those on the perfect crystal, and the semilocal search for the defect's structures."]}}